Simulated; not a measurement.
{"formula": "Sc4MgIn3", "space_group": "Pmma", "property": "relaxed structure and formation energy", "method": {"name": "r²SCAN", "program": "dft", "known_error": "On alloys and other crystals with few anions or none in our tests, it missed measured formation enthalpies by 0.05 eV per atom and volumes by 1.5% on average. Its competing phases and elements may have used any of our builds. Put on one zero, their energies agreed within 0.13 meV per atom in nine of ten, but about one magnetic run in fifty ended in another state."}, "notes": ["A learned potential took the relaxation's first steps, and DFT finished it. No distortion of lower symmetry was looked for, except any that an order of spins or orbitals brings, so the crystal may be unstable against one.", "The hull is built from a list of measured and predicted phases of these elements, in the same method. Most of those were relaxed by a learned potential and then loosely by DFT, which in a few left the potential's cell as it was.", "In our tests the cohesive energies of 22 transition metals missed by 0.4 eV per atom on average, and a compound carries its elements' errors in proportion.", "The states at the Fermi level are averaged over about 0.1 eV.", "A label such as Sc1 counts that element's sites, in the structure's order.", "The formation energy is relative to hcp Sc (ferromagnetic in r²SCAN, unlike the real metal; the moments lower that metal by about 40 meV per Sc atom), hcp Mg and tetragonal In.", "Our list of phases has no other structure of this formula, so none was compared."], "caution": "Some of these results are doubtful; see the notes after them.", "structure": {"cell": {"a": 10.328, "b": 6.468, "c": 5.355}, "sites": [["Sc", "4g", 0, 0.2512, 0], ["Sc", "4k", 0.25, 0.2521, 0.3773], ["Mg", "2c", 0, 0, 0.5], ["In", "2d", 0, 0.5, 0.5], ["In", "2e", 0.25, 0, 0.8689], ["In", "2f", 0.25, 0.5, 0.8742]], "relaxed_in": "r²SCAN", "before_relaxation": {"source": "a calculated one from the Alexandria database", "space_group": "Pmma", "cell": {"a": 10.251, "b": 6.69, "c": 5.25}, "sites": [["Sc", "4g", 0, 0.2499, 0], ["Sc", "4k", 0.25, 0.2511, 0.4032], ["Mg", "2c", 0, 0, 0.5], ["In", "2d", 0, 0.5, 0.5], ["In", "2e", 0.25, 0, 0.8943], ["In", "2f", 0.25, 0.5, 0.8995]]}}, "values": {"formation_energy_eV_per_atom": -0.446, "energy_above_hull_meV_per_atom": 25, "cohesive_energy_eV_per_atom": 3.57, "band_gap_eV": 0.0, "states_at_fermi_level_per_eV_per_atom": 0.49, "unenhanced_sommerfeld_coefficient_mJ_per_K2_per_mol_of_atoms": 1.15, "density_g_per_cm3": 5.09, "volume_Å3_per_atom": 22.36, "magnetic_order": "antiferromagnetic", "kind_of_order_is_decided_in_this_method": true, "net_moment_μB_per_formula_unit": 0.0, "dimensions_of_bonding": 3, "is_polar": false, "nearest_neighbours_Å": {"Sc–In": 3.1, "Sc–Mg": 3.12}, "neighbours": {"Sc1": "6 In (4 at 3.12 and 2 at 3.13 Å), 2 Mg at 3.13 Å and 4 Sc (1 at 3.22, 1 at 3.25 and 2 at 3.28 Å) [cuboctahedron]", "Sc2": "6 In at 3.10 to 3.17 Å, 2 Mg at 3.12 Å and 4 Sc (1 at 3.21, 1 at 3.26 and 2 at 3.28 Å) [anticuboctahedron]", "Mg": "8 Sc (4 at 3.12 and 4 at 3.13 Å) and 4 In (2 at 3.23 and 2 at 3.25 Å) [cuboctahedron]", "In1": "8 Sc (4 at 3.11 and 4 at 3.12 Å), 2 Mg at 3.23 Å and 2 In at 3.27 Å [cuboctahedron]", "In2": "8 Sc (2 at 3.10, 4 at 3.13 and 2 at 3.17 Å), 2 In at 3.23 Å and 2 Mg at 3.25 Å [anticuboctahedron]", "In3": "8 Sc (2 at 3.11, 4 at 3.12 and 2 at 3.14 Å) and 4 In (2 at 3.23 and 2 at 3.27 Å) [anticuboctahedron]"}, "lowest_mixture_of_other_formulas": [{"formula": "Sc5MgIn3", "space_group": "P6_3/mcm", "share_of_atoms": 0.562, "formation_energy_eV_per_atom": -0.46, "structure_is_from": "OQMD"}, {"formula": "ScIn", "space_group": "P4/mmm", "share_of_atoms": 0.312, "formation_energy_eV_per_atom": -0.556, "structure_is_from": "the Materials Project"}, {"formula": "ScMg2In", "space_group": "P4/mmm", "share_of_atoms": 0.125, "formation_energy_eV_per_atom": -0.302, "structure_is_from": "Alexandria"}], "energy_above_that_mixture_meV_per_atom": 25}, "notes_on_the_results": {"notes": ["DFT often gives a metal weak moments that the real one lacks, so this one's may not be real."]}, "run_times": {"relaxation_and_ground_state": ["The learned potential PET-MAD, first guess at the structure, which DFT may not use (16 atoms): 17 s on 4 vCPUs (AMD EPYC).", "r²SCAN single point (16 atoms, 36 k-points, spin-polarised): 11 s on 16 vCPUs (AMD EPYC).", "r²SCAN single point, 42 runs: from 11 s (16 atoms, 108 k-points, light settings) to 7.7 min (16 atoms, 108 k-points, spin-polarised, light settings) on 4 vCPUs, summing to 82 min.", "r²SCAN relaxation, 2 runs (spin-polarised, 5 steps): 23 s (16 atoms, 108 k-points) and 2.5 min (32 atoms, 128 k-points) on 16 vCPUs.", "r²SCAN single point with band energies (32 atoms, 128 k-points, bands at 93 k-points, spin-polarised): 6 s on one H100 GPU.", "Together these used 6.3 vCPU-hours and 6 s of an H100."]}}